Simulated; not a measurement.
{"formula": "Y2SiO4Se", "space_group": "Pbcm", "property": "orbital make-up of the electronic states", "method": {"name": "r²SCAN, with Löwdin's projections of the states", "program": "our DFT code", "known_error": "In our tests on 61 crystals, our DFT code and VASP agreed within 0.05 eV on a centre and 1 point on a share nine times in ten, but another choice of orbitals often changes a share by 10 to 60% of itself, and typically moves a centre by 0.1 eV, or by 0.3 for an early metal's d and 0.7 for a metal's p."}, "notes": ["Our DFT code projects the states on free atoms' orbitals, made orthogonal by Löwdin's method, and our own script averages over energy, so counts and shares are approximate.", "A shell's centre is the mean energy of the middle 80% of its filled states, over all its element's atoms, and its marks are the means around their 10% and 90% points. Its count includes its share of the bonds, so a formally empty shell has one too.", "What a shell has below the lowest energy that is counted, as in the 2s bands of N, O and F, is left out, so its count can be short.", "Energies are from the valence-band top, and states are counted down to −12 eV. A shell may have gaps between its marks, so its centre is a mean and needn't be a level. Weight in a distant band can pull a mark far out, and the centre too.", "The shares of the highest filled and the lowest empty state are means over any states that are degenerate with them. Those within 0.3 eV can differ, since a flatter band nearby can outweigh that state.", "The rest of the states lies in shells that aren't named, such as most elements' outer s, or in no orbital, as between the atoms. Most metals' empty p shells aren't projected on, so their neighbours' counts and shares take in part of that weight.", "The d shell of Y is wide enough to take in part of the neighbours' states, so its weight in the filled states can be too high.", "These states are calculated without spin–orbit coupling, which would split Se 4p.", "The remaining notes are on the crystal's structure and ground state.", "The gap in r²SCAN is typically 20 to 30% too narrow, by our tests."], "structure": {"cell": {"a": 6.01, "b": 6.942, "c": 10.796}, "sites": [["Y", "4c", 0.1082, 0.25, 0], ["Y", "4d", 0.3688, 0.5292, 0.25], ["Si", "4c", 0.6128, 0.25, 0], ["O", "8e", 0.2244, 0.5693, 0.0315], ["O", "8e", 0.4467, 0.2396, 0.6201], ["Se", "4d", 0.0751, 0.8738, 0.25]], "relaxed_in": "r²SCAN", "starting_structure": "a calculated one from the Open Quantum Materials Database"}, "values": {"filled_shells": {"Y 4d": {"electrons_per_atom": 1.2, "centre_eV": -4.64, "lower_mark_eV": -7.8, "upper_mark_eV": -1.6}, "Si 3p": {"electrons_per_atom": 0.9, "centre_eV": -6.9, "lower_mark_eV": -7.5, "upper_mark_eV": -5.5}, "O 2p": {"electrons_per_atom": 5.0, "centre_eV": -5.31, "lower_mark_eV": -7.7, "upper_mark_eV": -3.6}, "Se 4p": {"electrons_per_atom": 4.8, "centre_eV": -1.8, "lower_mark_eV": -3.5, "upper_mark_eV": -0.7}}, "shares_within_0.3_eV_of_the_valence_band_top_percent": {"Se 4p": 85, "Y 4d": 9, "O 2p": 3, "the rest": 3}, "shares_within_0.3_eV_of_the_conduction_band_bottom_percent": {"Y 4d": 83, "O 2p": 4, "Se 4p": 1, "the rest": 12}, "shares_of_the_highest_filled_state_percent": {"Se 4p": 85, "Y 4d": 9, "O 2p": 4, "the rest": 2}, "shares_of_the_lowest_empty_state_percent": {"Y 4d": 86, "O 2p": 4, "Se 4p": 2, "the rest": 8}}, "ground_state": {"method": "r²SCAN", "program": "our DFT code", "energy_above_hull_meV_per_atom": 0, "magnetic_order": "none"}, "run_times": {"this_property": ["Our DFT code, r²SCAN single point with density of states (32 atoms, 48 k-points, 432-point k-mesh for the density of states): 56 s on 16 vCPUs (AMD EPYC)."]}}